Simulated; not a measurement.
{"formula": "Fe3CoPt4", "space_group": "Pmma", "property": "magnetocrystalline anisotropy and orbital moments", "method": {"name": "r²SCAN with spin–orbit coupling, in the projected form, by second variation, summed by tetrahedra, without the spins' canting", "program": "dft", "known_error": "On 20 ferromagnetic metals in our tests, given their measured structures and orders, it had the measured easy direction for 16 and the anisotropy constant within a factor of two for 10, but another order can reverse its sign. r²SCAN has no unique form for spins that can tilt. On 60 random magnets with small cells, in the DFT code but with smearing, older PAW data and coarser k-meshes, the spin–orbit part in its multicollinear form, which we trust less, differed from the projected form's by a median of 21%, and had the other sign for 6."}, "notes": ["With so heavy an element, second variation can be a third off a self-consistent result.", "The anisotropy is for 0 K, and includes the dipolar energy. We haven't tested the orbital moments against measurements.", "An element's sites are numbered as they come in the structure.", "The remaining notes are on the crystal's structure and ground state.", "r²SCAN puts the magnetic metals Cr, Fe and Co too low in energy beside many of their compounds, so one that has been made can seem unstable, most of all where that element is among its competing phases.", "r²SCAN can give a metal moments that are too large, or that the real one lacks, and can choose the wrong order."], "caution": "Some of these results are doubtful; see the notes after them.", "values": {"anisotropy_constant_MJ_per_m3": 0.36, "anisotropy_energy_meV_per_magnetic_atom": 0.061, "easy_axis": "c", "hard_axis": "b", "direction_is_clear_of_the_k_point_error": false, "spin_magnetisation_T": 1.38, "orbital_moments_μB": {"spins along c": {"Fe1": 0.078, "Fe2": 0.067, "Fe3": 0.069, "Co": 0.068, "Pt1": 0.085, "Pt2": 0.077}, "spins along a": {"Fe1": 0.072, "Fe2": 0.08, "Fe3": 0.075, "Co": 0.08, "Pt1": 0.083, "Pt2": 0.086}}}, "structure": {"cell": {"a": 8.758, "b": 5.452, "c": 4.615}, "sites": [["Fe", "2a", 0, 0, 0], ["Fe", "2e", 0.25, 0, 0.3516], ["Fe", "2f", 0.25, 0.5, 0.342], ["Co", "2b", 0, 0.5, 0], ["Pt", "4h", 0, 0.2512, 0.5], ["Pt", "4k", 0.25, 0.2512, 0.8588]], "relaxed_in": "r²SCAN", "starting_structure": "a calculated one from the Alexandria database"}, "ground_state": {"method": "r²SCAN", "program": "dft", "energy_above_hull_meV_per_atom": 23, "magnetic_order": "ferromagnetic"}, "notes_on_the_results": {"notes": ["Spin–orbit coupling is added to the collinear state by second variation. In r²SCAN the spin moments within atomic spheres are Fe1 3.28, Fe2 3.31, Fe3 3.32, Co 2.12, Pt1 0.40, Pt2 0.42 μB. The magnetic atoms are taken to be those of Fe1, Fe2, Fe3 and Co.", "The easiest direction comes out as c. Spins along a cost 0.061 meV per magnetic atom more, and along b, the hardest, 0.652. The barrier between the first two is K = 0.356 MJ/m³, to within about 0.247 from the k-points and how they are summed. K is too near its error, so which direction is easier isn't settled.", "In meV per magnetic atom, the energy along a less that along c is made of +0.158 from spin–orbit coupling in second variation with smearing, −0.085 from removing the smearing and −0.012 from the dipolar fields between the atoms (without a sample's shape). Half the change in each element's spin–orbit energy is Fe −0.094, Co −0.065, Pt +0.317. That splits what two elements cause together equally between them, and would add up to the first part if second order were exact. The shares leave out what removing the smearing adds, so they are at best a rough guide to which element causes the anisotropy.", "Orbital moments are means over a site's atoms, projected on orthogonalised (Löwdin) atomic orbitals, in second variation, and positive where parallel to the atom's spin.", "The anisotropy field 2|K|/M would be 0.65 T and the hardness 0.48, but no field, magnetic hardness or energy product is given as a value, since K's sign isn't settled.", "The dipolar part is summed over the spin density of the run without spin–orbit coupling. It leaves out each atom's field on itself, taking an atom to be all the points that lie nearest to it.", "In its projected form, r²SCAN sees the spin density only along the direction that is being tested, so a tilt of the spins away from that direction has no exchange field. Symmetry lets the spins cant when they lie along some of these directions. The projected form leaves out the energy of that canting, which can exceed the whole anisotropy, and reverse its sign.", "The finest k-mesh has 5,184 points. The directions' energies are summed on it by tetrahedra, which have no smearing but converge more slowly with the k-mesh. The density, the spin and orbital moments and the elements' shares have a Gaussian smearing of 0.1 eV. The PAW data and the cutoff, of 627 eV, are the defaults of the DFT code."]}, "run_times": {"this_property": ["r²SCAN single point (16 atoms, 192 k-points, spin-polarised): 39 s on 8 vCPUs (Intel Xeon).", "NumPy and SciPy, dipolar sum over the spin density: 6 s on 8 vCPUs (Intel Xeon).", "r²SCAN single point with force-theorem magnetic anisotropy, continued from the converged state, 2 runs (16 atoms, 192 k-points, spin-polarised): 7.7 min (1,536-point k-mesh for the non-self-consistent bands) and 20 min (5,184-point k-mesh for the non-self-consistent bands) on 8 vCPUs (Intel Xeon).", "Together these used 3.8 vCPU-hours."]}}